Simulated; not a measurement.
{"what": "The passage of one Mg atom through graphene with a six-atom hole (one ring) whose 6 rim atoms each carry one F.", "series": ["Metals through graphene with a six-atom hole (one ring) whose 6 rim atoms each carry one F (the metal changes)", "Mg through openings in graphene (the opening changes)"], "method": "Plane-wave PAW DFT in our DFT code, with a smooth cutoff about 570 eV, Gaussian smearing of 0.05 eV, a dipole correction and a search for lower electronic states at each minimum and top. Structures, and every value that names no other method, are from r²SCAN+rVV10 on a shifted 2×2 k-mesh, at its own lattice constant. The values of HSE06+rVV10, rev-vdW-DF2, RPBE are single points at those structures, and not their own minima or saddles. HSE06's rVV10 has our DFT code's own fitted damping. RPBE has no dispersion. Each value under energies includes the change that r²SCAN+rVV10 gave on a shifted 4×4 k-mesh. The periodic cell is neutral, with one guest, and the sheet free-standing, with no substrate, metal film or field. Energies are static, with no zero-point or thermal terms, and with collinear spin and no spin–orbit coupling.", "search": "The learned potential PET-MAD-S 1.6 proposed the structures: it dropped the atom on up to ten spots of each face (or of one, where they're alike) and put it at 16 random places in the sheet, all within 2.3 Å of the defect's middle. The minima and tops given here were then relaxed in r²SCAN+rVV10, with every atom free and the cell fixed, the tops by a climbing elastic band. The atom was also dropped into the widest channel in r²SCAN+rVV10 itself. The path is the lowest over all those hops, which may be joined through copies by symmetry. Hops that looked far lower than the highest weren't climbed. No path was tried on which the atom stays behind in place of one of the sheet's, so a lower route may exist.", "lab_check": "The barriers are unchecked, as we found no measured one for a metal's passage through a known opening. Against related measurements, mostly on supported sheets or bulk crystals, r²SCAN+rVV10 missed two of our marks. Taking a top under the free atom's energy plus 0.3 eV as passable, it gave 4 of 5 reported outcomes (3 of them inferred with DFT's help), but not the only one that was blocked, Au at bilayer silica. For K on graphene it gave a binding 46% (0.46 eV) stronger, and a height just over 7% lower, than those on graphite, against marks of 25% and 7%. It met our marks on 6 bond lengths in graphene's holes (1.2% off on average; 4 are EXAFS fits of N-doped carbon powders) and on adatoms' sites and magnetism (5 of 6 right, but not Co's site).", "known_errors": "The search can miss a lower path or minimum. A second one, with other random starts and twice the effort, moved 5 of 58 random cases' barriers by over 0.1 eV: one down by 0.4 eV (53%), and four up by 8 to 14%. Another learned potential led DFT to a barrier over 0.1 eV lower in 2 of 27 (by 4 to 5%), and to such a deeper minimum in 1 of 28 (by 7% of its binding). Cells about twice as large moved 10 barriers by 0.05 eV on average (1.5% of their mean, but 45% of the smallest), and their binding energies by up to 7%, though the cases that depend most on the k-mesh weren't among them. In 4 cases VASP, on the same structures, differed by up to 0.02 eV in the barrier (at most 8%) and up to 0.13 eV in the binding energy (29% of that one).", "definitions": "A minimum counts if the guest has pulled none of the sheet's atoms from its place and lies within 3.1 Å of the defect's axis, or else only where no other was found. A landing is the lowest such one that an atom dropped from that side relaxed into, which can lie within the sheet, or at which the proposed paths stopped at over 0.5 Å from the middle on that side, if the way from there has the same top. A barrier is the path's top over that landing, so it leaves out the energy to get away again afterwards. The binding energy is the free atom's and the empty sheet's, less that of the deepest minimum that counts, which needn't lie on the path. A height is over the sheet's middle plane, as that lies about the atom. The solid metal is hcp Mg.", "empty_sheet": {"cell": "C66F6", "unstrained_lattice_constant_A": 2.455, "faces_are_alike": true, "widest_straight_channel_radius_to_the_nuclei_A": 1.74, "buckling_A": 0.48, "cell_moment_muB": {"r²SCAN+rVV10": 0.0, "HSE06+rVV10": 0.0, "rev-vdW-DF2": 0.0, "RPBE": 0.0}, "work_function_of_the_upper_face_eV": 4.32, "about": "This is the lowest form that was found from starts near the plain cut. One whose atoms have hopped to other sites could be lower.", "largest_move_as_the_opening_relaxed_A": 0.26}, "free_atom_moment_muB": {"r²SCAN+rVV10": 0.0, "HSE06+rVV10": 0.0, "rev-vdW-DF2": 0.0, "RPBE": 0.0}, "outcome": "A trap lies on the path, out of which the atom has to climb about 1.4 eV in r²SCAN+rVV10, more than the barrier from above.", "energies": {"barrier_from_above_eV": {"r²SCAN+rVV10": 0.04, "HSE06+rVV10": 0.08, "rev-vdW-DF2": 0.04, "RPBE": 0.07}, "binding_energy_eV": {"r²SCAN+rVV10": 1.4, "HSE06+rVV10": 0.8, "rev-vdW-DF2": 0.83, "RPBE": 0.12}, "top_over_the_free_atom_eV": {"r²SCAN+rVV10": -0.06, "HSE06+rVV10": 0.35, "rev-vdW-DF2": 0.3, "RPBE": 0.87}, "top_over_the_deepest_minimum_eV": {"r²SCAN+rVV10": 1.34, "HSE06+rVV10": 1.16, "rev-vdW-DF2": 1.13, "RPBE": 0.99}, "deepest_minimum_over_the_solid_metal_eV": {"r²SCAN+rVV10": 0.41}, "top_over_the_solid_metal_eV": {"r²SCAN+rVV10": 1.75}, "deepest_minimum_over_an_adatom_on_the_perfect_sheet_eV": {"r²SCAN+rVV10": -1.26, "HSE06+rVV10": -0.63, "rev-vdW-DF2": -0.67, "RPBE": -0.17}, "top_over_an_adatom_on_the_perfect_sheet_eV": {"r²SCAN+rVV10": 0.08, "HSE06+rVV10": 0.52, "rev-vdW-DF2": 0.46, "RPBE": 0.82}}, "agreement": {"barrier_from_above": "The 4 functionals span 0.04 eV, and agree on the sign.", "binding_energy": "The 4 functionals span 1.28 eV (91% of r²SCAN+rVV10's value), and agree on the sign.", "top_over_the_free_atom": "The 4 functionals span 0.93 eV, and differ in sign."}, "landing_from_above": {"height_A": 1.89, "nearest_neighbours_A": {"F": [2.02, 2.02, 2.02]}, "guest_hirshfeld_moment_muB": 0.83, "guest_bader_charge_e": 1.07, "largest_move_of_a_sheet_atom_A": 0.08, "cell_moment_muB": {"r²SCAN+rVV10": 1.32, "HSE06+rVV10": 1.04, "rev-vdW-DF2": 1.07, "RPBE": 1.07}, "about_the_moments": "On the finer k-mesh r²SCAN+rVV10 gives the cell 1.01 μB, so these moments, and the splitting of any levels, come partly from the coarser one.", "work_function_of_the_upper_face_eV": 3.56}, "deepest_minimum": {"height_A": -0.0, "nearest_neighbours_A": {"F": [1.94, 1.94, 1.94, 1.95, 1.95, 1.95]}, "guest_hirshfeld_moment_muB": 0.0, "guest_bader_charge_e": 1.8, "largest_move_of_a_sheet_atom_A": 0.08, "cell_moment_muB": {"r²SCAN+rVV10": 0.0, "HSE06+rVV10": 0.0, "rev-vdW-DF2": 0.0, "RPBE": 0.0}, "work_function_of_the_upper_face_eV": 3.51}, "top_of_the_path": {"height_A": 1.46, "nearest_neighbours_A": {"F": [2.0, 2.0, 2.0]}, "guest_hirshfeld_moment_muB": 0.75, "guest_bader_charge_e": 1.14, "largest_move_of_a_sheet_atom_A": 0.5, "cell_moment_muB": {"r²SCAN+rVV10": 1.45, "HSE06+rVV10": 1.08, "rev-vdW-DF2": 1.12, "RPBE": 1.14}, "about_the_moments": "On the finer k-mesh r²SCAN+rVV10 gives the cell 1.01 μB, so these moments, and the splitting of any levels, come partly from the coarser one.", "work_function_of_the_upper_face_eV": 3.78, "energy_of_bending_the_sheet_alone_eV": 0.54}, "lower_minimum_with_an_atom_of_the_sheet_out_of_its_place": {"under_the_deepest_that_counts_eV": 1.91, "height_A": -0.21, "from_the_axis_A": 0.84, "nearest_neighbours_A": {"F": [1.77, 2.14, 2.15], "C": [2.15]}, "sheet_bonds_opened": ["C–F from 1.33 to 3.35 Å"]}, "path": {"about": "From above to below, in r²SCAN+rVV10, without the finer mesh. Energies count from the landing from above, and the images' include the smearing's entropy.", "steps": [{"minimum_eV": 0.0, "height_A": 1.89, "nearest_neighbours_A": {"F": [2.02, 2.02, 2.02]}}, {"hop": "climbed", "top_eV": 0.04, "images_height_A": [1.89, 1.46, 0.52, 0.18, -0.0], "images_eV": [0.0, 0.04, -1.0, -1.31, -1.37], "images_cell_moment_muB": [1.5, 1.4, 0.0, 0.0, 0.0]}, {"minimum_eV": -1.37, "height_A": -0.0, "nearest_neighbours_A": {"F": [1.94, 1.94, 1.94, 1.95, 1.95, 1.95]}}, {"hop": "a copy of another by symmetry", "top_eV": 0.04, "images_height_A": [0.0, -0.18, -0.52, -1.46, -1.89], "images_eV": [-1.37, -1.31, -1.0, 0.04, 0.0], "images_cell_moment_muB": [0.0, 0.0, 0.0, 1.4, 1.5]}, {"minimum_eV": 0.0, "height_A": -1.89, "nearest_neighbours_A": {"F": [2.02, 2.02, 2.02]}}], "crosses_this_far_from_the_axis_A": 0.0}, "structures": {"about": "Cartesian positions in Å, from r²SCAN+rVV10, of the guest and of 24 of the sheet's atoms about its way.", "cell": [[14.728, 0.0, 0.0], [-7.364, 12.755, 0.0], [0.0, 0.0, 14.0]], "empty": ["C -1.23 3.56 0.01", "C 0.00 2.94 0.24", "C 2.47 -2.84 0.01", "C 2.54 -1.47 0.24", "C 2.54 1.47 -0.24", "C 3.69 0.72 -0.01", "C 1.23 3.56 0.01", "C 2.47 2.84 -0.01", "C 3.69 -0.72 0.01", "C -3.69 0.72 -0.01", "C -2.47 -2.84 0.01", "C -1.23 -3.56 -0.01", "C -3.69 -0.72 0.01", "C -2.54 -1.47 0.24", "C -2.54 1.47 -0.24", "C -2.47 2.84 -0.01", "C 0.00 -2.94 -0.24", "C 1.23 -3.56 -0.01", "F -1.50 -0.87 0.82", "F -1.50 0.87 -0.82", "F 0.00 1.74 0.82", "F 1.50 0.87 -0.82", "F 1.50 -0.87 0.82", "F 0.00 -1.74 -0.82"], "landing_from_above": ["Mg 0.00 0.00 1.92", "C -1.23 3.56 0.01", "C 0.00 2.97 0.22", "C 2.47 -2.85 0.02", "C 2.58 -1.49 0.23", "C 2.55 1.47 -0.21", "C 3.70 0.72 0.00", "C 1.23 3.56 0.01", "C 2.47 2.84 0.00", "C 3.70 -0.71 0.02", "C -3.70 0.72 0.00", "C -2.47 -2.85 0.01", "C -1.23 -3.56 0.00", "C -3.70 -0.71 0.01", "C -2.57 -1.49 0.22", "C -2.55 1.47 -0.21", "C -2.47 2.84 0.00", "C 0.00 -2.94 -0.21", "C 1.23 -3.56 0.00", "F -1.51 -0.87 0.90", "F -1.48 0.86 -0.76", "F 0.00 1.74 0.90", "F 1.48 0.86 -0.76", "F 1.50 -0.87 0.90", "F 0.00 -1.71 -0.76"], "deepest_minimum": ["Mg 0.00 0.00 0.00", "C -1.24 3.56 0.00", "C 0.00 2.98 0.20", "C 2.47 -2.85 0.00", "C 2.58 -1.49 0.20", "C 2.58 1.49 -0.21", "C 3.70 0.71 -0.01", "C 1.23 3.56 0.01", "C 2.47 2.85 -0.01", "C 3.70 -0.71 0.01", "C -3.70 0.71 0.00", "C -2.47 -2.85 0.02", "C -1.23 -3.56 -0.01", "C -3.70 -0.71 0.02", "C -2.58 -1.49 0.21", "C -2.58 1.49 -0.21", "C -2.47 2.85 -0.01", "C 0.00 -2.98 -0.21", "C 1.24 -3.56 -0.01", "F -1.49 -0.86 0.90", "F -1.50 0.86 -0.90", "F 0.00 1.73 0.89", "F 1.50 0.86 -0.90", "F 1.49 -0.86 0.89", "F 0.00 -1.73 -0.90"], "top_of_the_path": ["Mg 0.00 0.00 1.77", "C -1.23 3.58 0.08", "C 0.00 3.03 0.37", "C 2.48 -2.86 0.09", "C 2.62 -1.51 0.38", "C 2.53 1.46 0.00", "C 3.70 0.71 0.09", "C 1.23 3.58 0.08", "C 2.46 2.85 0.09", "C 3.72 -0.72 0.09", "C -3.70 0.71 0.09", "C -2.48 -2.86 0.09", "C -1.23 -3.56 0.09", "C -3.71 -0.72 0.08", "C -2.62 -1.51 0.37", "C -2.53 1.46 -0.01", "C -2.46 2.85 0.09", "C 0.00 -2.92 0.00", "C 1.23 -3.56 0.09", "F -1.68 -0.97 1.25", "F -1.39 0.80 -0.34", "F 0.00 1.93 1.25", "F 1.39 0.80 -0.34", "F 1.67 -0.97 1.25", "F 0.00 -1.60 -0.34"]}, "run_times": ["relaxation with r²SCAN+rVV10 in our DFT code (2 atoms): 4 s on 8 vCPUs (AMD EPYC).", "starting structures, relaxed by the learned potential PET-MAD-S 1.6 (72 atoms): 56 s on 4 vCPUs (AMD EPYC).", "r²SCAN+rVV10 relaxations in our DFT code, with searches for lower electronic states, 15 runs (72 to 73 atoms): 156 to 2,289 s each on 16 vCPUs (AMD EPYC, Intel Xeon).", "a search for resting places and paths, by the learned potential PET-MAD-S 1.6 (73 atoms): 133 s on 8 vCPUs (AMD EPYC).", "r²SCAN+rVV10 climbing elastic band in our DFT code, with a search for lower electronic states at its top (73 atoms): 1,868 s on 16 vCPUs (AMD EPYC).", "single points in our DFT code, with searches for lower electronic states, by r²SCAN+rVV10, rev-vdW-DF2, RPBE, 5 runs (1 to 73 atoms): 57 to 1,961 s each on 16 vCPUs (AMD EPYC, Intel Xeon).", "HSE06+rVV10 single point in our DFT code, started from r²SCAN+rVV10's, with searches for lower electronic states, 4 runs (72 to 73 atoms): 30 to 60 s each on one H100.", "single points in our DFT code, with searches for lower electronic states, by r²SCAN+rVV10 (72 atoms): 507 s on 16 vCPUs (Intel Xeon).", "HSE06+rVV10 single point in our DFT code, started from r²SCAN+rVV10's, with searches for lower electronic states (1 atoms): 13 s on one H200.", "r²SCAN+rVV10 relaxation of the solid metal in our DFT code (2 atoms): 22 s on 8 vCPUs (AMD EPYC)."]}